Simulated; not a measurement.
{"formula": "MoO2(NO3)2", "space_group": "P2_1/c", "property": "phonon spectrum", "method": {"name": "harmonic phonons by finite displacements in r²SCAN+rVV10", "program": "Our DFT code for the forces and phonopy 4.13 for the interpolation, with our own scripts for the force constants and sums", "known_error": "In our tests of r²SCAN, 11 of 136 crystals with a measured structure had an imaginary mode, and in 7 crystals whose lowest mode was at 20i to 73i cm⁻¹, VASP's lay within 9 cm⁻¹ of it."}, "notes": ["The LO–TO splitting is from Born charges and ε∞ found by perturbation theory in our DFT code with r²SCAN.", "The optical frequencies at Γ are without the shift of the longitudinal modes.", "The zone's boundary is listed only where a wave doubles the cell.", "A negative frequency is an imaginary one.", "Wavevectors q are in the reciprocal axes of the conventional cell.", "The remaining notes are on the crystal's structure and ground state.", "In a wide-gap oxide of Ti, V, Nb, Ta, Mo or W, the gap in r²SCAN+rVV10 is typically 0 to 15% below the measured edge of absorption, by our tests."], "caution": "Some of these results are doubtful; see the notes after them.", "structure": {"cell": {"a": 8.293, "b": 5.155, "c": 14.61, "beta": 111.8}, "sites": [["Mo", "4e", 0.0618, 0.141, 0.1714], ["N", "4e", 0.2234, 0.6689, 0.9571], ["N", "4e", 0.3541, 0.1283, 0.7736], ["O", "4e", 0.022, 0.6282, 0.733], ["O", "4e", 0.0757, 0.5519, 0.9286], ["O", "4e", 0.1359, 0.0098, 0.0898], ["O", "4e", 0.2092, 0.6103, 0.4113], ["O", "4e", 0.2403, 0.0321, 0.695], ["O", "4e", 0.3037, 0.149, 0.2947], ["O", "4e", 0.3536, 0.5878, 0.0159], ["O", "4e", 0.4872, 0.0265, 0.821]], "relaxed_in": "r²SCAN+rVV10", "starting_structure": "a calculated one from the Materials Project"}, "values": {"has_imaginary_modes": null, "highest_frequency_cm-1": 1713, "optical_frequencies_at_gamma_cm-1": [21, 24, 32, 48, 51, 54, 60, 67, 70, 80, 82, 91, 95, 97, 100, 103, 105, 110, 110, 119, 124, 130, 141, 142, 149, 159, 162, 167, 167, 172, 172, 174, 176, 177, 179, 185, 194, 210, 212, 241, 246, 249, 253, 255, 257, 258, 260, 263, 265, 266, 268, 268, 280, 307, 309, 317, 318, 319, 319, 339, 339, 342, 342, 344, 345, 365, 366, 371, 374, 380, 384, 433, 434, 686, 686, 686, 687, 696, 696, 696, 696, 773, 775, 775, 776, 776, 778, 782, 782, 784, 784, 786, 787, 788, 791, 791, 793, 819, 819, 877, 913, 1014, 1015, 1020, 1021, 1021, 1024, 1026, 1027, 1034, 1034, 1035, 1037, 1202, 1202, 1210, 1212, 1225, 1229, 1235, 1244, 1641, 1651, 1658, 1658, 1682, 1694, 1696, 1700], "highest_longitudinal_frequency_at_gamma_cm-1": 1713, "frequencies_at_zone_boundary_cm-1": {"q = (1/2, 0, 0)": [-4, 21, 25, 34, 38, 43, 44, 46, 57, 66, 68, 68, 83, 83, 89, 92, 95, 96, 98, 100, 103, 117, 127, 129, 129, 140, 142, 143, 157, 159, 164, 171, 173, 174, 175, 177, 177, 182, 187, 192, 210, 213, 241, 245, 247, 255, 256, 257, 258, 260, 261, 266, 266, 268, 269, 278, 309, 310, 318, 318, 320, 320, 339, 340, 344, 344, 344, 347, 363, 364, 370, 371, 380, 399, 435, 436, 686, 686, 686, 687, 696, 696, 696, 696, 774, 774, 775, 775, 780, 780, 783, 783, 785, 785, 786, 786, 789, 791, 792, 793, 819, 819, 887, 937, 1018, 1018, 1018, 1019, 1022, 1024, 1025, 1026, 1034, 1034, 1037, 1038, 1204, 1205, 1208, 1210, 1228, 1235, 1235, 1237, 1648, 1648, 1655, 1670, 1679, 1704, 1705, 1709], "q = (0, 0, 1/2)": [11, 11, 18, 18, 37, 37, 46, 46, 55, 55, 62, 62, 84, 84, 95, 95, 97, 97, 104, 104, 110, 110, 120, 120, 138, 138, 145, 145, 164, 164, 166, 166, 171, 171, 175, 175, 179, 179, 190, 190, 211, 211, 245, 245, 249, 249, 257, 257, 260, 260, 264, 264, 268, 268, 275, 275, 308, 308, 317, 317, 319, 319, 339, 339, 342, 342, 345, 345, 366, 366, 376, 376, 388, 388, 434, 434, 686, 686, 687, 687, 696, 696, 696, 696, 775, 775, 776, 776, 778, 778, 782, 782, 785, 785, 787, 787, 791, 791, 792, 792, 819, 819, 912, 912, 1015, 1015, 1020, 1020, 1022, 1022, 1029, 1029, 1034, 1034, 1036, 1036, 1202, 1202, 1211, 1211, 1227, 1227, 1243, 1243, 1653, 1653, 1661, 1661, 1695, 1695, 1698, 1698], "q = (0, 1/2, 0)": [18, 18, 41, 41, 47, 47, 51, 51, 60, 60, 68, 68, 89, 89, 92, 92, 100, 100, 102, 102, 110, 110, 122, 122, 146, 146, 148, 148, 162, 162, 167, 167, 172, 172, 178, 178, 180, 180, 186, 186, 209, 209, 216, 216, 249, 249, 260, 260, 263, 263, 264, 264, 268, 268, 270, 270, 315, 315, 316, 316, 332, 332, 334, 334, 339, 339, 341, 341, 365, 365, 369, 369, 407, 407, 407, 407, 686, 686, 686, 686, 696, 696, 696, 696, 774, 774, 775, 775, 779, 779, 780, 780, 785, 785, 786, 786, 788, 788, 791, 791, 862, 862, 875, 875, 1018, 1018, 1019, 1019, 1024, 1024, 1026, 1026, 1034, 1034, 1036, 1036, 1212, 1212, 1217, 1217, 1239, 1239, 1245, 1245, 1653, 1653, 1660, 1660, 1677, 1677, 1694, 1694], "q = (1/2, 0, 1/2)": [19, 19, 36, 36, 40, 40, 51, 51, 55, 55, 62, 62, 86, 86, 89, 89, 97, 97, 99, 99, 109, 109, 129, 129, 134, 134, 144, 144, 160, 160, 167, 167, 171, 171, 177, 177, 180, 180, 189, 189, 211, 211, 244, 244, 248, 248, 257, 257, 261, 261, 263, 263, 268, 268, 273, 273, 309, 309, 318, 318, 319, 319, 339, 339, 344, 344, 345, 345, 363, 363, 370, 370, 390, 390, 435, 435, 686, 686, 687, 687, 696, 696, 696, 696, 774, 774, 775, 775, 780, 780, 783, 783, 785, 785, 787, 787, 788, 788, 793, 793, 819, 819, 916, 916, 1017, 1017, 1020, 1020, 1023, 1023, 1026, 1026, 1034, 1034, 1038, 1038, 1205, 1205, 1209, 1209, 1230, 1230, 1237, 1237, 1651, 1651, 1665, 1665, 1680, 1680, 1710, 1710], "q = (0, 1/2, 1/2)": [25, 25, 38, 38, 46, 46, 51, 51, 62, 62, 63, 63, 87, 87, 97, 97, 102, 102, 104, 104, 105, 105, 122, 122, 146, 146, 148, 148, 163, 163, 166, 166, 172, 172, 176, 176, 181, 181, 187, 187, 210, 210, 216, 216, 249, 249, 259, 259, 263, 263, 264, 264, 269, 269, 270, 270, 315, 315, 315, 315, 333, 333, 333, 333, 340, 340, 340, 340, 367, 367, 367, 367, 407, 407, 407, 407, 686, 686, 686, 686, 696, 696, 696, 696, 774, 774, 775, 775, 779, 779, 780, 780, 785, 785, 785, 785, 788, 788, 791, 791, 862, 862, 874, 874, 1018, 1018, 1019, 1019, 1024, 1024, 1025, 1025, 1034, 1034, 1036, 1036, 1212, 1212, 1217, 1217, 1239, 1239, 1245, 1245, 1656, 1656, 1656, 1656, 1678, 1678, 1694, 1694], "q = (1/2, 1/2, 1/2)": [28, 28, 40, 40, 47, 47, 55, 55, 59, 59, 66, 66, 88, 88, 90, 90, 95, 95, 97, 97, 107, 107, 125, 125, 148, 148, 153, 153, 161, 161, 167, 167, 175, 175, 176, 176, 182, 182, 186, 186, 210, 210, 212, 212, 250, 250, 260, 260, 262, 262, 265, 265, 268, 268, 270, 270, 315, 315, 315, 315, 332, 332, 332, 332, 340, 340, 341, 341, 365, 365, 369, 369, 407, 407, 407, 407, 686, 686, 686, 686, 696, 696, 696, 696, 774, 774, 775, 775, 779, 779, 779, 779, 784, 784, 786, 786, 789, 789, 789, 789, 860, 860, 873, 873, 1014, 1014, 1022, 1022, 1025, 1025, 1025, 1025, 1034, 1034, 1035, 1035, 1210, 1210, 1219, 1219, 1238, 1238, 1243, 1243, 1655, 1655, 1656, 1656, 1677, 1677, 1696, 1696], "q = (1/2, 1/2, 0)": [30, 30, 38, 38, 50, 50, 54, 54, 56, 56, 66, 66, 89, 89, 90, 90, 94, 94, 99, 99, 105, 105, 125, 125, 148, 148, 153, 153, 161, 161, 167, 167, 173, 173, 178, 178, 182, 182, 187, 187, 209, 209, 212, 212, 250, 250, 260, 260, 262, 262, 266, 266, 267, 267, 270, 270, 314, 314, 316, 316, 332, 332, 332, 332, 340, 340, 340, 340, 365, 365, 370, 370, 407, 407, 407, 407, 686, 686, 686, 686, 696, 696, 696, 696, 774, 774, 775, 775, 779, 779, 779, 779, 784, 784, 786, 786, 789, 789, 790, 790, 860, 860, 873, 873, 1014, 1014, 1023, 1023, 1024, 1024, 1026, 1026, 1034, 1034, 1035, 1035, 1210, 1210, 1219, 1219, 1238, 1238, 1244, 1244, 1653, 1653, 1659, 1659, 1677, 1677, 1696, 1696]}, "dispersion_cm-1": {"(ζ, 0, 0)": {"ζ = 0": [0, 0, 0, 21, 24, 32, 49, 51, 54, 59, 67, 70, 80, 82, 91, 95, 97, "…", 1679, 1694, 1696, 1700, 1706], "ζ = 1/4*": [7, 14, 24, 29, 32, 39, 45, 51, 52, 60, 66, 68, 79, 83, 89, "…", 1675, 1683, 1702, 1706, 1706], "ζ = 1/2": [-4, 21, 25, 34, 38, 43, 44, 46, 57, 66, 68, 68, 83, 83, 89, "…", 1670, 1679, 1704, 1705, 1709]}, "(0, ζ, 0)": {"ζ = 0": [0, 0, 0, 21, 24, 32, 48, 51, 54, 60, 67, 70, 80, 84, 91, 95, 97, "…", 1663, 1682, 1696, 1698, 1700], "ζ = 5/24*": [-24, -8, 20, 26, 41, 46, 49, 52, 55, 59, 67, 73, 83, 83, 89, "…", 1662, 1681, 1687, 1695, 1700], "ζ = 1/4": [13, 22, 25, 34, 43, 43, 45, 54, 57, 57, 68, 69, 84, 85, 90, 92, "…", 1662, 1680, 1684, 1694, 1699], "ζ = 1/2": [18, 18, 41, 41, 47, 47, 51, 51, 60, 60, 68, 68, 89, 89, 92, 92, 100, 100, 102, 102, 110, 110, 122, 122, 146, 146, 148, 148, 162, 162, "…", 1245, 1245, 1653, 1653, 1660, 1660, 1677, 1677, 1694, 1694]}, "(0, 0, ζ)": {"ζ = 0": [0, 0, 0, 21, 24, 32, 48, 51, 54, 59, 67, 70, 81, 82, 91, 95, 97, "…", 1662, 1694, 1695, 1696, 1700], "ζ = 1/4*": [6, 9, 14, 22, 24, 36, 49, 50, 52, 57, 63, 67, 83, 84, 92, "…", 1662, 1694, 1695, 1697, 1700], "ζ = 1/2": [11, 11, 18, 18, 37, 37, 46, 46, 55, 55, 62, 62, 84, 84, 95, 95, 97, 97, 104, 104, 110, 110, 120, 120, 138, 138, 145, 145, 164, 164, "…", 1243, 1243, 1653, 1653, 1661, 1661, 1695, 1695, 1698, 1698]}}, "density_of_states": {"bin_width_cm-1": 100, "percent_of_modes": [13, 17, 12, 13, 2, 0, 6, 12, 3, 0, 9, 0, 6, 0, 0, 0, 5, 1], "percent_imaginary": 0.3}, "mean_frequency_cm-1": null, "zero_point_energy_meV_per_atom": null, "vibrational_entropy_J_per_K_mol_atoms": null, "isochoric_heat_capacity_J_per_K_mol_atoms": null}, "ground_state": {"method": "r²SCAN+rVV10", "program": "our DFT code", "energy_above_hull_meV_per_atom": 0, "magnetic_order": "none"}, "notes_on_the_results": {"notes": ["The force constants are from frozen waves at 8 distinct wavevectors, on a superlattice that is at least 10 Å across. One more wave was calculated, where the interpolation was imaginary. One further wave was calculated apart, and the interpolation doesn't use it.", "It isn't settled whether any mode is imaginary. The lowest calculated mode is 4i cm⁻¹ at q = (1/2, 0, 0). That mode's stiffness is within the calculation's noise of zero. It has 59% of its kinetic energy on O, 27% on Mo and 14% on N. O moves furthest.", "The sums over the modes don't count as values, since they need every mode to be real, which is in doubt. With every imaginary mode, which is 0.3% of all, taken as a real one of the same size, the sums over the zone give a mean frequency of 549 cm⁻¹, a zero-point energy of 102.2 meV per atom, and at 298 K an entropy of 19.3 and a heat capacity of 15.5 J/(K·mol of atoms). The lowest gap in the spectrum runs from 194 to 200 cm⁻¹.", "The dispersion's lines are in the reciprocal axes of the conventional cell, and run from Γ up to the wave that doubles the primitive cell. A point with * is interpolated, which is least sure for the lowest branches, and can make a real mode imaginary. At ζ = 0 the longitudinal modes have their shift for that direction. A mode with * that lies below the lowest calculated one may be the interpolation's own error. Here the interpolation may well make the lowest modes too soft. Only the lowest and the highest modes are listed, and … stands for the rest."]}, "run_times": {"this_property": ["Our DFT code, r²SCAN+rVV10 single point, 365 runs: from 15 s (44 atoms, 32 k-points) to 3.1 min (176 atoms, 8 k-points) on 16 vCPUs, summing to 4.2 h.", "Our DFT code, r²SCAN DFPT permittivity and Born charges with their ground state (44 atoms, 18 k-points, further k-points of its own for the field's response): 38 s on 16 vCPUs (Intel Xeon).", "phonopy, phonon spectrum and thermal properties from given force constants (44 atoms): 19 s on 4 vCPUs (AMD EPYC).", "phonopy, phonon density of states from given force constants (44 atoms): 6 s on 4 vCPUs (AMD EPYC).", "phonopy, phonon dispersion from given force constants (44 atoms): 3 s on 4 vCPUs (AMD EPYC).", "Together these used 68 vCPU-hours."]}}